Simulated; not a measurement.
{"formula": "Pt5InAs", "space_group": "P4/mmm", "property": "Seebeck coefficient against doping and temperature", "of": {"carriers": "electrons"}, "method": {"name": "Boltzmann equation at a constant relaxation time, on r²SCAN's bands with spin–orbit coupling", "program": "The DFT code and BoltzTraP2 26.3.1", "known_error": "In our tests on six undoped semimetals at 300 K, it had the wrong sign in four, and missed the measured coefficients by 9 to 177 μV/K. In later tests with the DFT code on ScAs and WSi₂, whose bands overlap by over 1 eV, it had the right signs, and missed their small coefficients by up to 7 μV/K. Our only test on a doped crystal whose bands overlap by over 0.1 eV in r²SCAN was Cu₃SbSe₄, which is really a semiconductor, and there it missed measured coefficients by up to 340 μV/K."}, "notes": ["Each mass is that of one parabolic band with as many electrons and the same conductivity or Seebeck coefficient. Those are of the electrons alone, and count the undoped crystal's own among them.", "The values without an axis are for grains of all orientations side by side.", "While one sign of carrier conducts, the coefficient depends on how the relaxation time changes with energy, and not on its length. The second set of values has scattering in proportion to the density of states, which in doped crystals missed measurements by more, nearly always falling short, and sometimes had the wrong sign. Among undoped semimetals it had the measured sign in CoSi, NbP, NbAs, TaAs and ScAs, but on r²SCAN's bands not in Fe₂VAl.", "Doping only moves the Fermi level in the static crystal's bands, which is crude at 10²¹ per cm³. Phonon drag and polarons are left out, and whether the crystal can be so doped or so heated isn't calculated."], "caution": "Some of these results are doubtful; see the notes after them.", "structure": {"cell": {"a": 4.021, "c": 7.105}, "sites": [["Pt", "1a", 0, 0, 0], ["Pt", "4i", 0, 0.5, 0.2858], ["In", "1c", 0.5, 0.5, 0], ["As", "1b", 0, 0, 0.5]], "relaxed_in": "r²SCAN", "starting_structure": "a calculated one from the Materials Project"}, "values": {"net_doping_per_cm3": [1e+18, 1e+19, 1e+20, 1e+21], "seebeck_coefficient_microvolt_per_K": {"300 K": [-3, -3, -3, -8], "600 K": [-5, -5, -6, -17], "900 K": [-9, -9, -10, -23]}, "seebeck_coefficient_with_scattering_by_density_of_states_microvolt_per_K": {"300 K": [11, 11, 15, 23], "600 K": [11, 11, 14, 32], "900 K": [10, 11, 13, 27]}, "seebeck_coefficient_by_axis_microvolt_per_K": {"a": {"300 K": [-2, -2, -3, -9], "600 K": [-2, -2, -4, -18], "900 K": [-3, -4, -6, -22]}, "c": {"300 K": [-4, -4, -4, -7], "600 K": [-9, -9, -10, -16], "900 K": [-16, -16, -17, -24]}}, "conductivity_over_relaxation_time_1e18_per_ohm_m_s": {"300 K": [170, 170, 170, 180], "600 K": [170, 170, 170, 190], "900 K": [180, 180, 180, 190]}, "conductivity_over_relaxation_time_by_axis_1e18_per_ohm_m_s": {"a": {"300 K": [140, 140, 140, 150], "600 K": [150, 150, 150, 160], "900 K": [160, 160, 160, 160]}, "c": {"300 K": [220, 220, 220, 240], "600 K": [220, 220, 220, 240], "900 K": [230, 230, 230, 240]}}, "undoped_seebeck_coefficient_microvolt_per_K": {"300 K": -3, "600 K": -5, "900 K": -9}, "undoped_seebeck_coefficient_with_scattering_by_density_of_states_microvolt_per_K": {"300 K": 11, "600 K": 11, "900 K": 10}, "undoped_seebeck_coefficient_by_axis_microvolt_per_K": {"a": {"300 K": -2, "600 K": -2, "900 K": -3}, "c": {"300 K": -4, "600 K": -9, "900 K": -16}}, "undoped_conductivity_over_relaxation_time_1e18_per_ohm_m_s": {"300 K": 170, "600 K": 170, "900 K": 180}, "undoped_conductivity_over_relaxation_time_by_axis_1e18_per_ohm_m_s": {"a": {"300 K": 140, "600 K": 150, "900 K": 160}, "c": {"300 K": 220, "600 K": 220, "900 K": 230}}, "undoped_carriers_of_each_sign_per_cm3": {"300 K": 1.2e+21, "600 K": 1.3e+21, "900 K": 1.4e+21}, "fermi_level_above_the_conduction_band_bottom_eV": {"300 K": [0.59, 0.59, 0.6, 0.7], "600 K": [0.59, 0.59, 0.6, 0.69], "900 K": [0.58, 0.58, 0.59, 0.67]}, "conductivity_mass_in_electron_masses": {"300 K": [0.58, 0.58, 0.59, 0.65], "600 K": [0.59, 0.59, 0.59, 0.64], "900 K": [0.6, 0.6, 0.6, 0.64]}, "seebeck_mass_in_electron_masses": {"300 K": [0.84, 0.84, 0.89, 1.4], "600 K": [0.97, 0.97, 1.0, 1.6], "900 K": [1.1, 1.1, 1.2, 1.6]}, "highest_power_factor_over_relaxation_time_1e10_W_per_m_K2_s": {"300 K": 1.1, "600 K": 5.3, "900 K": 10}, "doping_at_that_power_factor_per_cm3": {"300 K": 1e+21, "600 K": 1e+21, "900 K": 1e+21}, "seebeck_coefficient_at_that_power_factor_microvolt_per_K": {"300 K": -8, "600 K": -17, "900 K": -23}, "overlap_of_these_bands_eV": 1.1}, "ground_state": {"method": "r²SCAN", "program": "dft", "energy_above_hull_meV_per_atom": 0, "magnetic_order": "none"}, "notes_on_the_results": {"notes": ["The undoped crystal's own electrons and holes change the coefficient by 10 μV/K or more up to 10²¹ per cm³ at 300 K, up to 10²¹ at 600 K and up to 10²¹ at 900 K, and the second set's often at heavier doping and lower temperature too. Those values hang on the overlap, and on giving electrons and holes the same relaxation time. r²SCAN can close a real gap. HSE06 gives these bands no gap.", "The bands have an overlap of 1.10 eV, against an overlap of 1.19 eV without spin–orbit coupling. A narrow gap or an overlap can change much with the method, and these results with it.", "Within 0.3 eV of their bottom, the conduction bands have minima at a point near k = (0.5, 0.43, 0) (one valley). Here k is in the reciprocal axes of the conventional cell. Valleys with a barrier of under 15 meV between them count as one.", "BoltzTraP2 interpolated the bands from 810 k-points that symmetry leaves distinct, and misses further points in and around the overlap by about 6 meV.", "If the real crystal has a gap, even HSE06 may leave it too narrow or closed, since the structure was relaxed without one, which can move the bonds that set it.", "The undoped values hang on the overlap, and the coefficient above all on the assumption that electrons and holes have the same relaxation time. At 300, 600 and 900 K the two sets disagree even in its sign, so the bands alone don't settle it.", "The highest power factor is sought among the dopings of 10¹⁷ to 10²¹ per cm³ that give the coefficient the carriers' own sign, and leave the Fermi level within 0.5 eV of the overlap. At 300, 600 and 900 K it is still rising at one of those limits. At 300, 600 and 900 K its coefficient is under 100 μV/K in size, so the carriers' own conduction of heat would leave a poor thermoelectric."]}, "run_times": {"this_property": ["r²SCAN+SOC single point with band energies, 4 runs (7 atoms, 400 k-points): from 16 s (bands at 50 k-points) to 35 s (bands at 267 k-points) on 16 vCPUs (AMD EPYC), summing to 1.9 min.", "BoltzTraP2, band interpolation and Boltzmann transport (7 atoms, 12 bands, 810 irreducible k-points): 36 s on 4 vCPUs (AMD EPYC).", "BoltzTraP2, band interpolation and search for valleys (7 atoms, 12 bands, 810 irreducible k-points): 29 s on 4 vCPUs (AMD EPYC).", "Together these used 34 vCPU-minutes."]}}